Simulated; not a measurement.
{"formula": "BaPd2Al9", "space_group": "P6/mmm", "property": "electric field gradients and quadrupole couplings", "method": {"name": "r²SCAN", "program": "our DFT code", "known_error": "In our tests on 74 crystals, 83 quadrupole couplings of various elements lay typically 10% from the measured ones, and within 25% four times in five, though small ones can be far off."}, "notes": ["The gradients are for atoms at rest. Vzz is the tensor's principal value of largest size. A coupling is the size of eQVzz/h, for the isotope's tabulated quadrupole moment Q (Stone, IAEA, INDC(NDS)-0833, 2021). A site's number counts its element's sites in the structure's order.", "The gradient at Pd is what is left of large parts that cancel. In our repeats of gradients over 0.3 × 10²¹ V/m² that passed our other checks, our DFT code's and VASP's sizes differed by over a quarter at 3 of 36 sites of Pd and 12 of 55 of Pt."], "caution": "Some of these results are doubtful; see the notes after them.", "structure": {"cell": {"a": 8.137, "c": 4.071}, "sites": [["Ba", "1a", 0, 0, 0], ["Pd", "2c", "1/3", "2/3", 0], ["Al", "3f", 0.5, 0, 0], ["Al", "6m", 0.2098, 0.4196, 0.5]], "relaxed_in": "r²SCAN", "starting_structure": "a calculated one from the Alexandria database"}, "values": {"sites": {"Ba": {"Vzz_1e21_V_per_m2": null}, "Pd": {"Vzz_1e21_V_per_m2": -3.62, "asymmetry": 0.0, "isotope": "105Pd", "quadrupole_coupling_size_MHz": 57.8, "highest_NQR_line_MHz": 17.4}, "Al1": {"Vzz_1e21_V_per_m2": -4.83, "asymmetry": 0.39, "Vzz_axis": "at right angles to c (towards a neighbouring Pd)", "isotope": "27Al", "quadrupole_coupling_size_MHz": 17.1, "highest_NQR_line_MHz": 4.99}, "Al2": {"Vzz_1e21_V_per_m2": 0.27, "asymmetry": 0.07, "Vzz_axis": "at right angles to c", "isotope": "27Al", "quadrupole_coupling_size_MHz": 0.941, "highest_NQR_line_MHz": 0.282}}}, "ground_state": {"method": "r²SCAN", "program": "our DFT code", "energy_above_hull_meV_per_atom": 52, "magnetic_order": "none"}, "notes_on_the_results": {"notes": ["In 10²¹ V/m², Vzz comes out as +0.02 (asymmetry 0.00) at Ba. That isn't given as a value, since it changes much with the k-points.", "At Al2, a coarser mesh of k-points changes the gradient by 6%.", "By Löwdin's projections, Al1's p orbital along the axis of Vzz holds 0.84 electrons, and the two across it 0.63 each on average; Al2's p orbital along the axis of Vzz holds 0.70 electrons, and the two across it 0.73 each on average. These counts move charge from anions to cations, so they compare only between sites with like neighbours, and to about 0.03 electron. In our tests such counts followed large changes of a gradient, but not always those of about 10%.", "At Pd, a coarser mesh of k-points may change the gradient by up to a quarter, or by 0.04 × 10²¹ V/m² where it is small."]}, "run_times": {"this_property": ["Our DFT code, r²SCAN single point with electric field gradients (12 atoms, 1,024 k-points): 8 s on 16 vCPUs (AMD EPYC).", "Our DFT code, r²SCAN single point with electric field gradients (12 atoms, 432 k-points): 14 s on 4 vCPUs (AMD EPYC).", "Our DFT code, r²SCAN single point (12 atoms, 432 k-points): 17 s on 4 vCPUs (AMD EPYC).", "Together these used 4.2 vCPU-minutes."]}}